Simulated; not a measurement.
{"formula": "Mg2Ni", "space_group": "P6_222", "property": "plasma frequency and Fermi velocity", "method": {"name": "r²SCAN", "program": "The DFT code and BoltzTraP2 26.3.1", "known_error": "In our tests on 28 metals, its plasma frequencies missed the measured ones by 13% in the median and were mostly too high, most of all in the magnets Fe and FeSn, at 1.7 and 2.6 times the measured."}, "notes": ["BoltzTraP2 interpolated the bands from 960 irreducible k-points. The sums over the Fermi surface are at 300 K, without spin–orbit coupling. The plasma frequency is Drude's, unscreened. All electrons are taken to have one mean free path λ, which isn't calculated. Correlations that make electrons heavier are left out."], "structure": {"cell": {"a": 5.152, "c": 13.095}, "sites": [["Mg", "6f", 0.5, 0, 0.1157], ["Mg", "6i", 0.1644, 0.3288, 0], ["Ni", "3b", 0, 0, 0.5], ["Ni", "3d", 0.5, 0, 0.5]], "relaxed_in": "r²SCAN", "starting_structure": "a measured one from the Crystallography Open Database"}, "values": {"plasma_frequency_eV": 4.04, "rms_fermi_velocity_1e5_m_per_s": 4.73, "resistivity_times_mean_free_path_1e-16_ohm_m2": 15.4, "lowest_plasma_frequency_eV": 3.64, "highest_plasma_frequency_eV": 4.72, "resistivity_times_mean_free_path_along_best_axis_1e-16_ohm_m2": 12.1, "resistivity_times_mean_free_path_along_worst_axis_1e-16_ohm_m2": 17.9}, "ground_state": {"method": "r²SCAN", "program": "dft", "energy_above_hull_meV_per_atom": 0, "magnetic_order": "none"}, "notes_on_the_results": {"notes": ["The plasma frequency is 3.64 eV in the ab plane and 4.72 along c, with a root mean square of 4.04. On their own k-mesh, these sums have 0.46 states per eV and atom at the Fermi level.", "The resistivity times λ is 17.9 × 10⁻¹⁶ Ω m² in the ab plane and 12.1 along c, with a harmonic mean of 15.4."]}, "run_times": {"this_property": ["r²SCAN single point with band energies, 9 runs (18 atoms, 192 k-points): from 15 s (bands at 36 k-points) to 1.8 min (bands at 960 k-points) on 16 vCPUs (AMD EPYC), summing to 7.3 min.", "BoltzTraP2, band interpolation and Boltzmann transport, 5 runs (18 atoms, 10 bands): from 3 s (63 irreducible k-points) to 14 s (960 irreducible k-points) on 4 vCPUs (AMD EPYC), summing to 33 s.", "Together these used 2.0 vCPU-hours."]}}